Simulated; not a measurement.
{"series": "Hyperfine couplings: added H atoms in amorphous In–Ga–Zn oxides with In:Ga = 1:1", "what_changes": "Zn's share of the cations, and the rate of cooling where the members' names differ in it", "about": "These values are gathered from the members' own records, and the series may have further members that aren't given here. A pair of members is compared in the methods that have both. The methods disagree on it if two put it in opposite orders, each by more than any stated margin, and it's otherwise too close to tell if one is within that margin. Signs are counted likewise. A percentage is null where the mean size is within the margin. Agreement between methods doesn't show that they're right.", "quantities": [{"quantity": "the mean over a film of the standard deviation of the whole ESR pattern at charge 0 (with a neutral H atom or a hole on O), in mT", "methods_and_checks": ["Plane-wave PAW DFT in VASP 6.6.1, with the potentials In_d, Ga_d_GW, Zn, O and H, at 450 eV, in a periodic amorphous cell of about 72 metal atoms, made self-consistent at the one k-point (¼, ¼, ¼). Each run begins with a rough one in PBEsol, which in a charged cell gives a BRMIX warning, as it starts from neutral atoms. Every run is a single point at a structure that r²SCAN relaxed in our DFT code, in a cell that a learned potential had quenched. A defect's structure is a minimum from a search about one site. It needn't be the lowest there, nor its charge the stable one. The cell has one defect for about 100 O, and a uniform background cancels any charge. Its O are matched to the perfect film's by the least movement, which also names any vacant site, and a distance from the defect is from the nearest of that site and its H. r²SCAN and LAK are meta-GGAs, and HSE06 is a screened hybrid. A hyperfine coupling, as ESR or ENDOR sees it, is between the cell's one unpaired electron and a nucleus, with the atoms at rest, scalar relativity and no spin–orbit coupling. It has an isotropic (Fermi contact) part and a dipolar one, and its principal values include both. The core's polarisation is included for O, and left out for the metals. The nuclear g-factors are 5.586 for ¹H, −0.758 for ¹⁷O, 1.231 for ¹¹⁵In, 1.344 for ⁶⁹Ga and 0.350 for ⁶⁷Zn, from PySCF's table. An atom's spin is that within its own sphere, so the atoms' spins add up to less than one, and H's small sphere holds only about 37% of a neutral H atom's. The spread is the share of the atoms over which the spin lies, by the participation ratio of their spins' sizes. The pattern's standard deviation is that in field of all the ESR lines together, resolved splittings included, from the couplings of all the cell's In, Ga and H, taken as those isotopes, over all directions, at a g of 2 and in a much greater field. It isn't one line's width, and where one nucleus gives most of it, ESR may see separate lines. In, Ga and Zn count as bonded to O within 2.65, 2.35 and 2.5 Å, and to H within 2.45, 2.2 and 2.25, and H to O within 1.3. Such a form is almost never the stable one, and many sites have none. Of about 2,100, 99% lay over the mean of the two neighbouring charges in HSE06, and a neutral H atom by 1.7 to 3.2 eV. In eight small radicals in r²SCAN, each element's largest principal values were on average within 3% of those of PySCF with all electrons. In another, whose spin lies in a p orbital of O, r²SCAN's isotropic part there was 50% too large, and HSE06's 4%. At a Zn with spin in its d shell, the core's term that is left out can exceed the isotropic coupling. In six defects' cells in r²SCAN, four k-points moved the largest isotropic coupling by at most 3%, though in three the gap closed, so a larger cell, which wasn't tried, might not hold the electron so. LAK's and HSE06's values are at r²SCAN's structure, and would differ at their own. No second code has repeated a film. Against the largest principal values at ten nuclei, of interstitial Zn in ZnSe, H in CaF₂, muonium in MgO and the radicals ZnH, GaO and InO, HSE06's median miss was 5%, with eight within 30%, which passes our bars of 15% and three quarters. r²SCAN's was 5%, and LAK's 6%. But the only Ga and In among them, in GaO and InO, were 46 and 68% too small in HSE06, 30 and 44% in r²SCAN, and 10 and 12% in LAK. We found no measured coupling of a vacancy, or in a film. Sites with no such form, which can be most of them, give no value. Two sites that lead to one form count once, and a quantity is over those that have it in all its methods. The methods share their atoms, so they can agree on a difference that is only the sample's scatter."], "members": [{"member": "In:Ga:Zn = 1:1:1, cooled at 10 K/ps", "note": "Over 17 values, with a standard error of about 1.0. In 9, the form relaxes to another structure in HSE06, and ionises. In 2, the form relaxes to another structure in HSE06.", "r²SCAN": 18.7, "LAK": 18.4, "HSE06": 21.0}, {"member": "In:Ga:Zn = 1:1:2, cooled at 30 K/ps", "note": "Over 10 values, with a standard error of about 1.3. In 6, the form relaxes to another structure in HSE06, and ionises. In 2, the form relaxes to another structure in HSE06.", "r²SCAN": 17.3, "LAK": 17.0, "HSE06": 19.8}, {"member": "In:Ga:Zn = 1:1:4, cooled at 10 K/ps", "note": "Over 8 values, with a standard error of about 2.0. In 6, the form relaxes to another structure in HSE06, and ionises.", "r²SCAN": 15.2, "LAK": 14.8, "HSE06": 18.9}], "agreement": {"margin": 2.9, "all methods": {"on_each_member's_sign": {"agree": 3, "disagree": 0}, "on_each_pair's_order": {"agree": 0, "disagree": 0, "too_close_to_tell": 3}}, "LAK against r²SCAN": {"on_each_member's_sign": {"agree": 3, "disagree": 0}, "on_each_pair's_order": {"agree": 1, "disagree": 0, "too_close_to_tell": 2}, "mean_difference": -0.333, "mean_absolute_difference_as_percent_of_the_mean_size": 2.0, "mean_absolute_difference_in_changes_between_members_as_percent_of_their_mean_size": null}, "HSE06 against r²SCAN": {"on_each_member's_sign": {"agree": 3, "disagree": 0}, "on_each_pair's_order": {"agree": 0, "disagree": 0, "too_close_to_tell": 3}, "mean_difference": 2.83, "mean_absolute_difference_as_percent_of_the_mean_size": 16.6, "mean_absolute_difference_in_changes_between_members_as_percent_of_their_mean_size": null}}}, {"quantity": "the mean over a film of ¹H's isotropic coupling at an H that isn't a hydroxyl's at charge 0 (with a neutral H atom or a hole on O), in MHz", "methods_and_checks": ["Plane-wave PAW DFT in VASP 6.6.1, with the potentials In_d, Ga_d_GW, Zn, O and H, at 450 eV, in a periodic amorphous cell of about 72 metal atoms, made self-consistent at the one k-point (¼, ¼, ¼). Each run begins with a rough one in PBEsol, which in a charged cell gives a BRMIX warning, as it starts from neutral atoms. Every run is a single point at a structure that r²SCAN relaxed in our DFT code, in a cell that a learned potential had quenched. A defect's structure is a minimum from a search about one site. It needn't be the lowest there, nor its charge the stable one. The cell has one defect for about 100 O, and a uniform background cancels any charge. Its O are matched to the perfect film's by the least movement, which also names any vacant site, and a distance from the defect is from the nearest of that site and its H. r²SCAN and LAK are meta-GGAs, and HSE06 is a screened hybrid. A hyperfine coupling, as ESR or ENDOR sees it, is between the cell's one unpaired electron and a nucleus, with the atoms at rest, scalar relativity and no spin–orbit coupling. It has an isotropic (Fermi contact) part and a dipolar one, and its principal values include both. The core's polarisation is included for O, and left out for the metals. The nuclear g-factors are 5.586 for ¹H, −0.758 for ¹⁷O, 1.231 for ¹¹⁵In, 1.344 for ⁶⁹Ga and 0.350 for ⁶⁷Zn, from PySCF's table. An atom's spin is that within its own sphere, so the atoms' spins add up to less than one, and H's small sphere holds only about 37% of a neutral H atom's. The spread is the share of the atoms over which the spin lies, by the participation ratio of their spins' sizes. The pattern's standard deviation is that in field of all the ESR lines together, resolved splittings included, from the couplings of all the cell's In, Ga and H, taken as those isotopes, over all directions, at a g of 2 and in a much greater field. It isn't one line's width, and where one nucleus gives most of it, ESR may see separate lines. In, Ga and Zn count as bonded to O within 2.65, 2.35 and 2.5 Å, and to H within 2.45, 2.2 and 2.25, and H to O within 1.3. Such a form is almost never the stable one, and many sites have none. Of about 2,100, 99% lay over the mean of the two neighbouring charges in HSE06, and a neutral H atom by 1.7 to 3.2 eV. In eight small radicals in r²SCAN, each element's largest principal values were on average within 3% of those of PySCF with all electrons. In another, whose spin lies in a p orbital of O, r²SCAN's isotropic part there was 50% too large, and HSE06's 4%. At a Zn with spin in its d shell, the core's term that is left out can exceed the isotropic coupling. In six defects' cells in r²SCAN, four k-points moved the largest isotropic coupling by at most 3%, though in three the gap closed, so a larger cell, which wasn't tried, might not hold the electron so. LAK's and HSE06's values are at r²SCAN's structure, and would differ at their own. No second code has repeated a film. Against the largest principal values at ten nuclei, of interstitial Zn in ZnSe, H in CaF₂, muonium in MgO and the radicals ZnH, GaO and InO, HSE06's median miss was 5%, with eight within 30%, which passes our bars of 15% and three quarters. r²SCAN's was 5%, and LAK's 6%. But the only Ga and In among them, in GaO and InO, were 46 and 68% too small in HSE06, 30 and 44% in r²SCAN, and 10 and 12% in LAK. We found no measured coupling of a vacancy, or in a film. Sites with no such form, which can be most of them, give no value. Two sites that lead to one form count once, and a quantity is over those that have it in all its methods. The methods share their atoms, so they can agree on a difference that is only the sample's scatter."], "members": [{"member": "In:Ga:Zn = 1:1:1, cooled at 10 K/ps", "note": "Over 17 values, with a standard error of about 53. In 9, the form relaxes to another structure in HSE06, and ionises. In 2, the form relaxes to another structure in HSE06.", "r²SCAN": 866.0, "LAK": 856.0, "HSE06": 952.0}, {"member": "In:Ga:Zn = 1:1:2, cooled at 30 K/ps", "note": "Over 10 values, with a standard error of about 74. In 6, the form relaxes to another structure in HSE06, and ionises. In 2, the form relaxes to another structure in HSE06.", "r²SCAN": 758.0, "LAK": 747.0, "HSE06": 849.0}, {"member": "In:Ga:Zn = 1:1:4, cooled at 10 K/ps", "note": "Over 8 values, with a standard error of about 67. In 6, the form relaxes to another structure in HSE06, and ionises.", "r²SCAN": 671.0, "LAK": 656.0, "HSE06": 792.0}], "agreement": {"margin": 104.0, "all methods": {"on_each_member's_sign": {"agree": 3, "disagree": 0}, "on_each_pair's_order": {"agree": 1, "disagree": 0, "too_close_to_tell": 2}}, "LAK against r²SCAN": {"on_each_member's_sign": {"agree": 3, "disagree": 0}, "on_each_pair's_order": {"agree": 2, "disagree": 0, "too_close_to_tell": 1}, "mean_difference": -12.0, "mean_absolute_difference_as_percent_of_the_mean_size": 1.6, "mean_absolute_difference_in_changes_between_members_as_percent_of_their_mean_size": 2.6}, "HSE06 against r²SCAN": {"on_each_member's_sign": {"agree": 3, "disagree": 0}, "on_each_pair's_order": {"agree": 1, "disagree": 0, "too_close_to_tell": 2}, "mean_difference": 99.3, "mean_absolute_difference_as_percent_of_the_mean_size": 13.0, "mean_absolute_difference_in_changes_between_members_as_percent_of_their_mean_size": 17.9}}}, {"quantity": "the mean over a film of ⁶⁷Zn's isotropic coupling at the metal with the most spin at charge 0 (with a neutral H atom or a hole on O), in MHz", "methods_and_checks": ["Plane-wave PAW DFT in VASP 6.6.1, with the potentials In_d, Ga_d_GW, Zn, O and H, at 450 eV, in a periodic amorphous cell of about 72 metal atoms, made self-consistent at the one k-point (¼, ¼, ¼). Each run begins with a rough one in PBEsol, which in a charged cell gives a BRMIX warning, as it starts from neutral atoms. Every run is a single point at a structure that r²SCAN relaxed in our DFT code, in a cell that a learned potential had quenched. A defect's structure is a minimum from a search about one site. It needn't be the lowest there, nor its charge the stable one. The cell has one defect for about 100 O, and a uniform background cancels any charge. Its O are matched to the perfect film's by the least movement, which also names any vacant site, and a distance from the defect is from the nearest of that site and its H. r²SCAN and LAK are meta-GGAs, and HSE06 is a screened hybrid. A hyperfine coupling, as ESR or ENDOR sees it, is between the cell's one unpaired electron and a nucleus, with the atoms at rest, scalar relativity and no spin–orbit coupling. It has an isotropic (Fermi contact) part and a dipolar one, and its principal values include both. The core's polarisation is included for O, and left out for the metals. The nuclear g-factors are 5.586 for ¹H, −0.758 for ¹⁷O, 1.231 for ¹¹⁵In, 1.344 for ⁶⁹Ga and 0.350 for ⁶⁷Zn, from PySCF's table. An atom's spin is that within its own sphere, so the atoms' spins add up to less than one, and H's small sphere holds only about 37% of a neutral H atom's. The spread is the share of the atoms over which the spin lies, by the participation ratio of their spins' sizes. The pattern's standard deviation is that in field of all the ESR lines together, resolved splittings included, from the couplings of all the cell's In, Ga and H, taken as those isotopes, over all directions, at a g of 2 and in a much greater field. It isn't one line's width, and where one nucleus gives most of it, ESR may see separate lines. In, Ga and Zn count as bonded to O within 2.65, 2.35 and 2.5 Å, and to H within 2.45, 2.2 and 2.25, and H to O within 1.3. Such a form is almost never the stable one, and many sites have none. Of about 2,100, 99% lay over the mean of the two neighbouring charges in HSE06, and a neutral H atom by 1.7 to 3.2 eV. In eight small radicals in r²SCAN, each element's largest principal values were on average within 3% of those of PySCF with all electrons. In another, whose spin lies in a p orbital of O, r²SCAN's isotropic part there was 50% too large, and HSE06's 4%. At a Zn with spin in its d shell, the core's term that is left out can exceed the isotropic coupling. In six defects' cells in r²SCAN, four k-points moved the largest isotropic coupling by at most 3%, though in three the gap closed, so a larger cell, which wasn't tried, might not hold the electron so. LAK's and HSE06's values are at r²SCAN's structure, and would differ at their own. No second code has repeated a film. Against the largest principal values at ten nuclei, of interstitial Zn in ZnSe, H in CaF₂, muonium in MgO and the radicals ZnH, GaO and InO, HSE06's median miss was 5%, with eight within 30%, which passes our bars of 15% and three quarters. r²SCAN's was 5%, and LAK's 6%. But the only Ga and In among them, in GaO and InO, were 46 and 68% too small in HSE06, 30 and 44% in r²SCAN, and 10 and 12% in LAK. We found no measured coupling of a vacancy, or in a film. Sites with no such form, which can be most of them, give no value. Two sites that lead to one form count once, and a quantity is over those that have it in all its methods. The methods share their atoms, so they can agree on a difference that is only the sample's scatter."], "members": [{"member": "In:Ga:Zn = 1:1:1, cooled at 10 K/ps", "note": "Over 17 values, with a standard error of about 6. In 9, the form relaxes to another structure in HSE06, and ionises. In 2, the form relaxes to another structure in HSE06.", "r²SCAN": -38.0, "LAK": -40.0, "HSE06": -37.0}, {"member": "In:Ga:Zn = 1:1:2, cooled at 30 K/ps", "note": "Over 10 values, with a standard error of about 7. In 6, the form relaxes to another structure in HSE06, and ionises. In 2, the form relaxes to another structure in HSE06.", "r²SCAN": -37.0, "LAK": -38.0, "HSE06": -39.0}, {"member": "In:Ga:Zn = 1:1:4, cooled at 10 K/ps", "note": "Over 8 values, with a standard error of about 9. In 6, the form relaxes to another structure in HSE06, and ionises.", "r²SCAN": -44.0, "LAK": -44.0, "HSE06": -52.0}], "agreement": {"margin": 12.0, "all methods": {"on_each_member's_sign": {"agree": 3, "disagree": 0}, "on_each_pair's_order": {"agree": 0, "disagree": 0, "too_close_to_tell": 3}}, "LAK against r²SCAN": {"on_each_member's_sign": {"agree": 3, "disagree": 0}, "on_each_pair's_order": {"agree": 0, "disagree": 0, "too_close_to_tell": 3}, "mean_difference": -1.0, "mean_absolute_difference_as_percent_of_the_mean_size": 2.5, "mean_absolute_difference_in_changes_between_members_as_percent_of_their_mean_size": null}, "HSE06 against r²SCAN": {"on_each_member's_sign": {"agree": 3, "disagree": 0}, "on_each_pair's_order": {"agree": 0, "disagree": 0, "too_close_to_tell": 3}, "mean_difference": -3.0, "mean_absolute_difference_as_percent_of_the_mean_size": 9.2, "mean_absolute_difference_in_changes_between_members_as_percent_of_their_mean_size": null}}}]}